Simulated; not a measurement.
{"fragment": "Al(CH3)3", "formula": "AlC3H9", "covered_by": "Br*, 10 in the cell, or 7.2 a nm²", "face": "Al₃Ta(110)", "about": "Part of a network of reactions for the thermal atomic layer deposition of Al3Ta on itself. The slab was cut from the crystal at rev-vdW-DF2's lattice (a = 3.846, c = 8.550 Å), and is 8.1 Å thick, with its lowest 57% of atoms held and Al outermost. In rev-vdW-DF2 it had the lowest surface energy of 23 endings of 9 low-index faces that aren't polar, each in its smallest cell, at chemical potentials midway between those of the film's equilibria with its two neighbouring solids. In rev-vdW-DF2's tests of this slab with Cl, CO and an adatom, a finer k-mesh than the energies' moved an energy of adsorption by up to 0.01 eV (0.7%), a wider cell (where the site was the same) by 0.01 eV (0.6%), and more held layers by 0.04 eV (2.3%), where the percentages are of those energies' mean size.", "method": "Plane-wave PAW DFT in our DFT code. rev-vdW-DF2 made the structures and vibrations, from starts that learned potentials proposed, and r²SCAN+rVV10, optB88-vdW and RPBE are single points on those structures. optB88-vdW is close kin to rev-vdW-DF2, so their agreement shows little. RPBE has no dispersion, so it binds large fragments too weakly, to the slab and to each other. A star marks what is adsorbed. Energies are electronic, with no zero-point energy unless they say so. PET-MAD ran with D3 dispersion. The slab is Al66Ta18, with its lowest 48 atoms held, in a cell of 1.40 nm² by 27.5 Å, with a dipole correction. Its k-mesh is 2×2 shifted for structures and 3×3 for energies, which are extrapolated from a Gaussian smearing of 0.2 eV. Each energy had a search for lower electronic states. rev-vdW-DF2's also tested for a magnet, and the other methods have spin only where it found one. In a bond or a structure the slab's atoms are marked (s) and the layer's (l), and z is from the slab's highest atom under the layer alone. Atoms count as bonded within 1.22 times the sum of their covalent radii plus 0.1 Å, and hollows of different stacking aren't told apart. Wavenumbers are with the slab held still, so by the reduced mass the stretch of a bond to one of its atoms is too low, by up to about half where that atom is much the lighter. The layer is held still too, so the stretch of a heavy atom's bond to one of its light atoms can be several times too low. The layer's copies are spectators, and whatever the equation names is added to them. Every structure has that same count, which stay whole on the slab but are arranged anew, and its energy is taken against the layer alone, as its own search arranged it, which needn't be the lowest way. What is added can squeeze the spectators into the rest of a small cell, which can cost more than on a wide face at this coverage. Only a metal atom that is added, bare or in a complex, may bond to spectators, and not if one of its ligands is their like. Any other bond to one counts as another species, and so as another step. Whether such a layer would form, or last at a process's temperature, isn't tested here.", "the_layer_alone_in_rev-vdW-DF2": {"copies_by_their_bonds": {"Br to 2 Al": 8, "Br to 2 Al and 1 Ta": 1, "Br to 1 Al": 1}, "it_rebuilds_the_face": "It moves atoms of the slab by up to about 1.6 Å."}, "known_errors": ["Against 9 binding energies of H, O and small molecules on Ru, Rh and Ir, derived from measurements, the mean absolute error was 0.33 eV (29% of the mean size) in rev-vdW-DF2, 0.49 (43%) in r²SCAN+rVV10, 0.33 (29%) in optB88-vdW and 0.29 (25%) in RPBE. In rev-vdW-DF2, all of them were too strong. RPBE's error is mostly that of NH₃ and two alkanes, which it binds too weakly or not at all. In rev-vdW-DF2, 7 differences between them of over 0.2 eV (0.61 on average) were 25% off, and 100% had the right sign. So rev-vdW-DF2 missed our pass mark (0.2 eV and 25%, with differences under 50% off and 85% right in sign). Trends between faces are barely tested. No measured case had a halogen, a precursor or a large ligand, or was on Mo or a compound.", "In all 26 whole reactions that were checked against tabulated enthalpies (of metal halides, carbonyls and RuO₄), all four methods put the way from the gaseous precursor to the film too far uphill, by a mean 1.6 to 1.9 eV a molecule (47% to 57% of the mean size). Their spread doesn't show this error, and how it's shared among the steps is unknown.", "That check is of clean faces. Among spectators only two values were checked, water's binding among O on Ru and CO's barrier to burning among O on Rh (with 0.44 of a layer, against the measured 0.5), and the mean absolute error was 0.18 eV (20% of the mean size) in rev-vdW-DF2, 0.33 (37%) in r²SCAN+rVV10, 0.18 (21%) in optB88-vdW and 0.27 (30%) in RPBE. These are too few for a pass.", "A lower arrangement may exist. A fragment that is no step's reactant has seldom had such a start.", "Of 161 random states and tops on covered faces, a search twice as long from another seed found one lower by over 0.1 eV for 29 (18%), by 1.12 eV at most, and only a higher one for 25. It found one for 1 of the 2 that had none.", "In 14 random cases with no spin in the narrower cells, VASP's r²SCAN+rVV10 gave the saddles' heights over their two ends within 0.008 eV of this program's on average (1.0% of their mean size), and 0.04 eV at worst."], "search": "The learned potential PET-MAD relaxed 112 starts, and then 96 changes to the lowest. The starts brought the free molecule down onto the layer or into a hole in it, or took its poses from the clean face, so a lower form may lie behind a barrier. Some were set aside, as one of the slab's atoms left its site (18 starts); it broke up (6 starts); a spectator rose out of contact with the slab (3 starts). Another learned potential relaxed the lowest again. DFT relaxed 5 of the proposed structures.", "reaction": "Al(CH3)3(g) → Al(CH3)3*", "its_energy_eV": {"covered": {"rev-vdW-DF2": -0.57, "r²SCAN+rVV10": -0.67, "optB88-vdW": -0.69, "RPBE": 0.36, "range": "1.05 eV, 183% of their mean size (0.12 eV without RPBE)", "signs": "differ, but only by RPBE's"}, "clean": {"rev-vdW-DF2": -1.18, "r²SCAN+rVV10": -1.39, "optB88-vdW": -1.12, "RPBE": -0.26}}, "rise_from_the_clean_face_eV": {"rev-vdW-DF2": 0.6, "r²SCAN+rVV10": 0.72, "optB88-vdW": 0.43, "RPBE": 0.62, "range": "0.29 eV, 49% of their mean size (0.29 eV without RPBE)", "signs": "agree"}, "in_rev-vdW-DF2": {"bonded": "C to 1 Al; Al to a spectator's Br", "bonded_on_the_clean_face": "Al to 2 Al and 1 Ta; C to 1 Al (×2)", "bonds_to_the_slab_Å": {"C10–Al(s)": [2.1]}, "own_bonds_Å": {"Al1–C2": 1.95, "Al1–C6": 1.95, "Al1–C10": 2.17}, "bader_charge_e": 0.03, "bader_charges_e": {"Al1": 2.25, "C2": -0.73, "C6": -0.73, "C10": -0.96}, "work_function_eV": {"the_layer_alone": 5.19, "with_it": 4.9}, "to_the_nearest_spectators_Å": ["Al1–Br(l) 2.60", "H11–Br(l) 2.52", "H13–Br(l) 2.82"], "structure_Å": "Al1 0.00 0.00 3.32; C2 -0.92 1.44 4.27; H3 -0.19 2.23 4.52; H4 -1.73 1.91 3.69; H5 -1.35 1.08 5.22; C6 1.39 -1.12 4.11; H7 2.19 -0.47 4.50; H8 1.85 -1.81 3.39; H9 1.01 -1.71 4.95; C10 0.47 0.56 1.29; H11 1.34 1.12 1.66; H12 0.56 -0.53 1.21; H13 -0.52 1.01 1.45; Al(s) 0.55 0.84 -0.79; Br(l) -1.81 -1.66 2.48; Br(l) 2.63 3.24 2.13; Br(l) -3.27 1.60 1.21"}, "notes": ["Al(CH3)3* is bound differently on the clean face (Al to 2 Al and 1 Ta; C to 1 Al (×2)), so the two faces' values are of unlike states."], "doubts": ["Some of these results are doubtful; see the notes after them."], "notes_on_the_results": {"doubts": ["Al(CH3)3*, with the layer, moves an atom of the slab by about 1.93 Å, so it doesn't simply lie on the face as that was cut.", "In rev-vdW-DF2 2 of 5 starts of Al(CH3)3* on the clean face didn't stay as they were. The lowest of those became Al(CH3)2* + CH3*, 0.03 eV above the given state, which may be short-lived."]}, "run_times": ["a search for a fragment's layers with the learned potential PET-MAD (100 atoms): 2,437 s on 16 vCPUs (AMD EPYC).", "anneals by molecular dynamics, and relaxations with a learned potential, and not DFT (94 atoms): 85 s on one shared H100.", "relaxations with a learned potential, and not DFT, 2 runs (94 to 107 atoms): 1 s each on one shared H100.", "rev-vdW-DF2 relaxation of a slab in our DFT code, 10 runs (94 to 107 atoms): 54 to 903 s each on 16 vCPUs (AMD EPYC, Intel Xeon).", "rev-vdW-DF2 single point on a slab in our DFT code, with a search for lower electronic states, 6 runs (94 to 107 atoms): 32 to 590 s each on 16 vCPUs (AMD EPYC, Intel Xeon).", "a search for a fragment's poses with the learned potential PET-MAD (97 atoms): 1,366 s on 16 vCPUs (Intel Xeon).", "a search for a fragment's poses among spectators with the learned potential PET-MAD (107 atoms): 886 s on 16 vCPUs (AMD EPYC).", "r²SCAN+rVV10 single point on a slab in our DFT code, with a search for lower electronic states, 3 runs (94 to 107 atoms): 205 to 236 s each on 16 vCPUs (AMD EPYC, Intel Xeon).", "optB88-vdW single point on a slab in our DFT code, with a search for lower electronic states, 3 runs (94 to 107 atoms): 62 to 94 s each on 16 vCPUs (AMD EPYC, Intel Xeon).", "RPBE single point on a slab in our DFT code, with a search for lower electronic states, 3 runs (94 to 107 atoms): 42 to 66 s each on 16 vCPUs (AMD EPYC, Intel Xeon).", "rev-vdW-DF2 force constants of an adsorbate by finite differences in our DFT code, 3 runs (107 atoms): 451 to 788 s each on 16 vCPUs (AMD EPYC, Intel Xeon)."]}